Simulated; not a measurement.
{"formula": "ZnSnAs2", "space_group": "P-4m2", "property": "relaxed structure and formation energy", "method": {"name": "r²SCAN+rVV10", "program": "dft", "known_error": "On compounds with a large volume per atom in our tests, it missed measured formation enthalpies by 0.06 eV per atom and volumes by 1.7% on average. Its competing phases and elements may have used any of our builds. Put on one zero, their energies agreed within 0.13 meV per atom in nine of ten, but about one magnetic run in fifty ended in another state."}, "notes": ["A learned potential took the relaxation's first steps, and DFT finished it. No distortion of lower symmetry was looked for, except any that an order of spins or orbitals brings, so the crystal may be unstable against one.", "The values with spin–orbit coupling rest on a further run, with no atom moved. All the others leave it out.", "The hull is built from a list of measured and predicted phases of these elements, in the same method. Most of those were relaxed by a learned potential and then loosely by DFT, which in a few left the potential's cell as it was.", "The relaxed crystal is itself among the listed phases, one from the Materials Project.", "Its two gaps alone don't show whether spin–orbit coupling has inverted the bands."], "caution": "Some of these results are doubtful; see the notes after them.", "values": {"formation_energy_eV_per_atom": -0.246, "energy_above_hull_meV_per_atom": 0, "cohesive_energy_eV_per_atom": 3.06, "band_gap_eV": 0.15, "gap_is_direct": true, "least_direct_gap_eV": 0.15, "density_g_per_cm3": 5.56, "volume_Å3_per_atom": 24.94, "magnetic_order": "none", "formation_energy_with_spin_orbit_eV_per_atom": -0.244, "band_gap_with_spin_orbit_eV": 0.06, "least_direct_gap_with_spin_orbit_eV": 0.06, "dimensions_of_bonding": 3, "is_polar": false, "nearest_neighbours_Å": {"Zn–As": 2.45, "Sn–As": 2.62}, "neighbours": {"Zn": "4 As at 2.45 Å [ZnAs₄ tetrahedron, angles 106 to 116°]", "Sn": "4 As at 2.62 Å [SnAs₄ tetrahedron, angles 105 to 112°]", "As": "2 Zn at 2.45 Å and 2 Sn at 2.62 Å"}, "lowest_mixture_of_other_formulas": [{"formula": "Sn4As3", "space_group": "R-3m", "share_of_atoms": 0.438, "formation_energy_eV_per_atom": -0.087, "structure_is_from": "the Materials Project"}, {"formula": "ZnAs2", "space_group": "P2_1/c", "share_of_atoms": 0.328, "formation_energy_eV_per_atom": -0.201, "structure_is_from": "the Materials Project"}, {"formula": "Zn3As2", "space_group": "I4_1/acd", "share_of_atoms": 0.234, "formation_energy_eV_per_atom": -0.199, "structure_is_from": "the Materials Project"}], "energy_above_that_mixture_meV_per_atom": -95}, "measured": ["Measured on ZnSnAs2 (high-temperature): band gap 0.7 eV (298 K, approximate).", "Measured on ZnSnAs2 (chalcopyrite, I-42d): band gap 0.73 eV (300 K).", "Measured on ZnSnAs2 (I-42d): band gap 0.7 eV (polycrystal, thermal gap from Arrhenius slope of high-temperature conductivity).", "Measured on ZnSnAs2 (I-42d): band gap 0.7 eV.", "Measured on ZnSnAs2 (chalcopyrite, I-42d): density 5.53 g/cm³ (pycnometric).", "Measured on ZnSnAs2 (I-42d): density 5.53 g/cm³ (298 K, pycnometry).", "Measured on ZnSnAs2 (I-42d): formation enthalpy -0.152 eV/atom.", "Measured on ZnSnAs2 (I-42d): formation enthalpy -58.6 kJ/mol.", "Measured on ZnSnAs2 (I-42d): volume 25.04 Å³/atom (diffraction)."], "structure": {"cell": {"a": 4.143, "c": 5.81}, "sites": [["Zn", "1a", 0, 0, 0], ["Sn", "1c", 0.5, 0.5, 0.5], ["As", "2g", 0, 0.5, 0.2244]], "relaxed_in": "r²SCAN+rVV10", "before_relaxation": {"source": "a calculated one from the Materials Project", "space_group": "P-4m2", "cell": {"a": 4.164, "c": 5.83}, "sites": [["Zn", "1a", 0, 0, 0], ["Sn", "1c", 0.5, 0.5, 0.5], ["As", "2g", 0, 0.5, 0.2249]]}}, "notes_on_the_results": {"notes": ["With a gap as narrow as this crystal's, r²SCAN+rVV10 can put the wrong valley lowest, as it does in Ge.", "Through its 4 As, Zn shares corners with 4 Zn (Zn–As–Zn 116°) and 8 Sn. Through its 4 As, Sn shares corners with 8 Zn and 4 Sn (Sn–As–Sn 105°).", "The formation energy is relative to hcp Zn, grey Sn and grey As.", "Another structure of this formula, a measured one (COD 2310651) in space group I-42d, lies 3 meV per atom below the crystal, which counts as a tie, and has nearly the same volume.", "No moments survive from a start with parallel spins.", "The band gap is direct, at Γ.", "In r²SCAN+rVV10, a gap as narrow as this crystal's is often half the real one, or less."]}, "run_times": {"relaxation_and_ground_state": ["The learned potential PET-MAD, first guess at the structure, which DFT may not use (4 atoms): 11 s on 4 vCPUs (AMD EPYC).", "r²SCAN+rVV10 single point, 6 runs (4 atoms): from 3 s (108 k-points, light settings) to 9 s (512 k-points) on 4 vCPUs (AMD EPYC), summing to 40 s.", "r²SCAN+rVV10 relaxation (4 atoms, 392 k-points, 6 steps): 14 s on 4 vCPUs (AMD EPYC).", "r²SCAN+rVV10 single point with band energies, 3 runs (4 atoms, 216 k-points): from 4 s (bands at 14 k-points) to 14 s (bands at 138 k-points) on 4 vCPUs (AMD EPYC), summing to 24 s.", "r²SCAN+rVV10+SOC single point with band energies (4 atoms, 108 k-points, bands at 10 k-points): 11 s on 4 vCPUs (AMD EPYC).", "r²SCAN+rVV10+SOC single point with band energies (4 atoms, 108 k-points, with a search for the band edges over many further k-points): 7 s on 16 vCPUs (AMD EPYC).", "Together these used 8.5 vCPU-minutes."]}}